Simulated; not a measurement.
{"reaction": "[Rh(H₂O)₆]³⁺ + C₂H₄NO₂⁻ ⇌ [Rh(C₂H₄NO₂)(H₂O)₄]²⁺ + 2 H₂O", "what": "Binding of C₂H₄NO₂⁻, to give Rh(III) with 1 × glycinate, at a net charge of +2", "ligand": {"name": "glycinate", "as_a_neutral_molecule": "C₂H₅NO₂", "SMILES_without_its_movable_protons,_and_with_its_donors_numbered": "[NH2:1]CC([O-:2])=[O:3]"}, "about": "An equilibrium in water at 25 °C and infinite dilution, of the sort that decides what wet etches, cleans and polishes dissolve and keep in solution. A complex here has one central atom, and is given in its lowest form found, with whatever number of bound waters that has. Ions and ligands are crossed to fill series, so many of these species would really precipitate, polymerise or react further, or form too slowly to be seen, and none of that is considered.", "series": ["Binding of C₂H₄NO₂⁻, to give M(III) with 1 × glycinate, at a net charge of +2", "Binding of L, with a charge of −1, to give Rh(III) with 1 × L, at a net charge of +2", "Binding of C₂H₄NO₂⁻, to give Rh(III) with n × glycinate, at a net charge of +3 − n"], "method": {"solvent": "There are two models of the water, both inside a continuum. The fuller one gives each solute 12 explicit outer waters, beyond any that are bound to its centre. The other has no outer waters. The continuum has no hydrogen bonds, and hydrates small or highly charged ions too weakly, so without outer waters a reaction that neutralises charge is often too favourable by many powers of ten.", "structures": "The learned potential OrbMol-v2, with a cheap continuum and corrections from DFT, searched the number of bound waters, the donors, the protons' places, the shape and the conformation. The lowest forms were then relaxed in B3LYP-D4 by PySCF, in C-PCM water with SMD's radii, with def2-SVP on H to F, def2-TZVP on heavier atoms (less the main groups' f functions), and diffuse functions on N, chalcogens and halogens. They were ranked by their free energy in ωB97M-V, the main method, less 8 kJ/mol for each bound water, which is our estimate of its gain from outer waters. The lowest was given outer waters, as were any close second and any likely form with one or two more bound waters, which may last only among outer ones. The lowest of those was then taken, by that method and the potential's vibrations, or by DFT's own where those were in doubt. It's used in every method. The model with no outer waters uses the form from which that cluster was begun, which needn't be its own lowest. Except under its clusters, a species is described below as it is with no outer waters.", "outer_waters": "The learned potential searched about 250 arrangements of the outer waters on that form, and B3LYP-D4 relaxed the whole of the likeliest cluster in which the solute keeps its protons and ligands. Its vibrations are from one-sided differences of DFT's forces, less the potential's estimate of their anharmonic error. A solute X has the chemical potential of X(H₂O)₁₂, less that of (H₂O)₁₂ at a twelfth of the liquid's concentration. One minimum so stands for the liquid's many arrangements. Bound waters may come off as it relaxes, which leaves more than 12 outer ones, and those further ones are subtracted at water's own chemical potential. The solute's conformation isn't searched again among the waters, so it may keep an inner hydrogen bond that they would really open. A free ligand, or an ion with only water's ligands, usually has the mean of two or three independent searches. Any CCSD(T) value with outer waters is ωB97M-V's, plus what CCSD(T) changes in the reaction without them, in which each proton is for this counted as H₃O⁺ less H₂O. There is none if a species has another form among the waters.", "free_energies": "All methods share the terms for nuclear motion: a rigid rotor with B3LYP-D4's unscaled harmonic vibrations, from differences of its forces, with Grimme's free-rotor entropy for modes under about 100 cm⁻¹. Small imaginary wavenumbers, which waters' nearly free turns often give, count as real. The terms include the spin's multiplicity and the symmetry number, which for a complex and its clusters is that of its donors on the nearest ideal polyhedron, halved if it's chiral and its ligand isn't. A linear complex has the whole molecule's, if that is larger. Other forms, conformers and orbital degeneracy aren't counted. Solutes are at 1 mol/L, and water is the pure liquid.", "energies": "Final energies are single points by PySCF, in the def2-TZVPD basis with density fitting, in SMD's continuum of water at 25 °C, with SMD18's radii for Br and I and at least 2 Å for each metal. Elements past Kr have def2's scalar-relativistic core potentials, and there is no other relativity, no spin–orbit coupling and no counterpoise correction. The second continuum is C-PCM, with 1.2 times the van der Waals radii (1.32 Å for H, and at least 2.4 Å for metals) and no surface tensions. The values in a vacuum are on the same structures. There most ions with two or more negative charges don't bind their last electrons, which only the basis holds in. CCSD(T) is a composite estimate of its basis limit in a vacuum, with ωB97M-V's solvation energy added: Hartree–Fock in quadruple zeta, MP2's correlation extrapolated from triple and quadruple zeta (both by PySCF), and Psi4's DLPNO-CCSD(T) less its local MP2 in triple zeta, with its normal cut-offs, but for a tight one on pairs and looser ones on triples. The bases are jun-cc-pV(n+d)Z for H, B to F and Al to Cl, cc-pwCVnZ for the d block, and aug-cc-pwCVnZ less its highest diffuse shell for the heavier p block, with core potentials from Cu on. The d block's outer cores and the heavier p block's d shells are correlated, and other cores are frozen. On 14 small reactions of ours, the local approximation was 0.014 eV (0.6% of their mean size) from canonical CCSD(T) on average, and at most 0.04 eV (3%), and bound every complex a little too weakly.", "water": "With outer waters, a water molecule's chemical potential is the step from (H₂O)₁₂ to (H₂O)₁₃, by the means of about 16 searches of each. Without them, it's that of one molecule in the continuum, at 55.34 mol/L.", "properties": "Charges, spins and Wiberg's bond orders are of ωB97M-V's orbitals in SMD, in intrinsic atomic orbitals that are built on the free atoms' Hartree–Fock orbitals. The frontier levels are that calculation's too, where the lowest empty one is often a diffuse state, and the dipole is about the centre of mass.", "tests": "Of 464 species that were searched again with twice the starts, 13 came out over 14 kJ/mol lower with outer waters, which is 2.5 powers of ten in a constant, and 13 as much higher. The largest fall was 25 kJ/mol. Of 925 searches of outer waters on ions that had several, 1 ended over 25 kJ/mol above their middle one, or the lower of two. Such a stray is left out, but wouldn't be noticed in a complex with a ligand, which nearly always has only one. In 189 reactions with no outer waters, ωB97M-V/def2-QZVPPD was 2.9 kJ/mol from the main method on average (4.2% of their free energies' mean size). In 189 reactions with no outer waters, ωB97M-V by Psi4 was 0.9 kJ/mol from the main method on average (1.3% of their free energies' mean size).", "runs": "The runs below include those on rival forms, whose warnings needn't apply to the forms that are used."}, "doubts": ["Some of these results are doubtful; see the notes after them."], "results": [{"model": "with 12 outer waters", "equation": "[Rh(H₂O)₆]³⁺ + C₂H₄NO₂⁻ ⇌ [Rh(C₂H₄NO₂)(H₂O)₄]²⁺ + 2 H₂O", "known_error": "Against 553 binding constants that were measured, or follow from measured constants, ωB97M-V's values with 12 outer waters were 2.5 powers of ten off on average (50% of their mean size), with a mean error of +1.8. The other methods' average misses were: PBE0-D3(BJ) 3.3, r²SCAN-D4 2.9, CCSD(T) 2.5 (on 131). Between like-charged cases that differ only in the ion or the ligand, the 2741 changes were off by 67% of their measured mean size, and 92% of the 1754 of a power of ten or more had the right sign. Within one oxidation state, the 2708 changes were off by 67% of their measured mean size, and 92% of the 1736 of a power of ten or more had the right sign. The check of ωB97M-V, whose marks were 2 powers of ten, 50% and 85%, was missed. For the 172 with a ligand that we class, like this one, as binding by two donors, the mean error was +2.3, with a standard deviation of 1.8. For the 51 with this case's charges, the mean error was +0.3, with a standard deviation of 2.1. For the 20 with this ligand, the mean error was +0.5, with a standard deviation of 1.9. Too few have this ion to give an error for those.", "scatter": "Independent searches of one solute's outer waters scatter by about 6 kJ/mol, which here is a standard deviation of about 1.3 in the value.", "log₁₀ K of binding": {"ωB97M-V": 18.1, "PBE0-D3(BJ)": 19.2, "r²SCAN-D4": 18.0, "CCSD(T)": 22.8}, "agreement": "The 4 methods agree in sign, and span 4.8, or 27% of ωB97M-V's value. They share the structures and the model of the water, whose errors aren't in that spread."}, {"model": "with no outer waters", "equation": "[Rh(H₂O)₆]³⁺ + C₂H₄NO₂⁻ ⇌ [Rh(C₂H₄NO₂)(H₂O)₄]²⁺ + 2 H₂O", "known_error": "Against 553 binding constants that were measured, or follow from measured constants, ωB97M-V's values with no outer waters were 9.3 powers of ten off on average (185% of their mean size), with a mean error of +9.3. The other methods' average misses were: PBE0-D3(BJ) 10.0, r²SCAN-D4 10.1, LC-ωPBE-D3(BJ) 10.4, CCSD(T) 9.1 (on 188). Between like-charged cases that differ only in the ion or the ligand, the 2741 changes were off by 121% of their measured mean size, and 93% of the 1754 of a power of ten or more had the right sign. Within one oxidation state, the 2708 changes were off by 120% of their measured mean size, and 93% of the 1736 of a power of ten or more had the right sign. The check of ωB97M-V, whose marks were 2 powers of ten, 50% and 85%, was missed. For the 172 with a ligand that we class, like this one, as binding by two donors, the mean error was +9.8, with a standard deviation of 4.6. For the 51 with this case's charges, the mean error was +10.5, with a standard deviation of 5.4. For the 20 with this ligand, the mean error was +7.0, with a standard deviation of 3.0. Too few have this ion to give an error for those.", "log₁₀ K of binding": {"ωB97M-V": 31.2, "PBE0-D3(BJ)": 33.0, "r²SCAN-D4": 32.9, "LC-ωPBE-D3(BJ)": 32.9, "CCSD(T)": 35.9}, "agreement": "The 5 methods agree in sign, and span 4.7, or 15% of ωB97M-V's value. They share the structures and the model of the water, whose errors aren't in that spread.", "in_another_continuum": {"ωB97M-V in C-PCM": 41.7}}], "free_energy's_parts_kJ_per_mol": {"ωB97M-V energy in a vacuum": -1398.2, "ωB97M-V SMD solvation": 1241.3, "B3LYP-D4 nuclear motion, with spin and symmetry": -21.4, "total with no outer waters": -178.3, "ωB97M-V change to the model with outer waters": 74.8, "total with 12 outer waters": -103.4}, "species": [{"species": "[Rh(H₂O)₆]³⁺", "spin": "singlet", "spins_tried": ["singlet"], "coordination_number": 6, "shape": "octahedral", "bonds_to_the_centre": [{"donor": "H₂O", "B3LYP-D4_lengths_Å": [2.039, 2.039, 2.04, 2.04, 2.041, 2.042], "ωB97M-V_bond_orders": [0.37, 0.37, 0.37, 0.37, 0.37, 0.37]}], "ωB97M-V_charges_e": {"Rh": 1.47, "H₂O, on average": 0.26}, "most_positive_proton": {"on": "O", "ωB97M-V_charge_e": 0.458, "B3LYP-D4_bond_length_Å": 0.976}, "ωB97M-V_levels_eV": {"highest filled": -11.937, "lowest empty": -0.807}, "ωB97M-V_dipole_D": 5.54, "ωB97M-V_SMD_solvation_energy_kJ_per_mol": -2022.3, "CCSD_T1_diagnostic": 0.0169, "B3LYP-D4_zero_point_energy_kJ_per_mol": 412.5, "symmetry_number": 24, "searched": {"relaxations by the learned potential": 264, "constitutions ranked by DFT": 4, "forms that DFT began to relax": 5}, "its_clusters_with_outer_waters": [{"hydrogen_bonds_given_to_the_outer_waters": 12, "hydrogen_bonds_taken_from_them": 3, "ωB97M-V_charge_on_them_e": 1.0, "B3LYP-D4_bonds_to_the_centre_Å": {"H₂O": [2.039, 2.041, 2.051, 2.056, 2.058, 2.059]}, "ωB97M-V_chemical_potential_less_that_with_no_outer_waters_kJ_per_mol": -100.4}, {"hydrogen_bonds_given_to_the_outer_waters": 12, "hydrogen_bonds_taken_from_them": 4, "ωB97M-V_charge_on_them_e": 0.99, "B3LYP-D4_bonds_to_the_centre_Å": {"H₂O": [2.039, 2.042, 2.045, 2.051, 2.061, 2.067]}, "ωB97M-V_chemical_potential_less_that_with_no_outer_waters_kJ_per_mol": -102.0}, {"hydrogen_bonds_given_to_the_outer_waters": 12, "hydrogen_bonds_taken_from_them": 3, "ωB97M-V_charge_on_them_e": 1.0, "B3LYP-D4_bonds_to_the_centre_Å": {"H₂O": [2.043, 2.046, 2.048, 2.051, 2.059, 2.06]}, "ωB97M-V_chemical_potential_less_that_with_no_outer_waters_kJ_per_mol": -105.0}]}, {"species": "C₂H₄NO₂⁻", "spin": "singlet", "most_positive_proton": {"on": "N", "ωB97M-V_charge_e": 0.298, "B3LYP-D4_bond_length_Å": 1.021}, "ωB97M-V_most_negative_donor's_charge_e": -0.8, "ωB97M-V_levels_eV": {"highest filled": -9.152, "lowest empty": 1.204}, "ωB97M-V_dipole_D": 8.14, "ωB97M-V_SMD_solvation_energy_kJ_per_mol": -314.9, "CCSD_T1_diagnostic": 0.0159, "B3LYP-D4_zero_point_energy_kJ_per_mol": 174.2, "symmetry_number": 1, "searched": {"relaxations by the learned potential": 132, "constitutions ranked by DFT": 1, "forms that DFT began to relax": 1}, "its_clusters_with_outer_waters": [{"hydrogen_bonds_given_to_the_outer_waters": 0, "hydrogen_bonds_taken_from_them": 6, "ωB97M-V_charge_on_them_e": -0.44, "ωB97M-V_chemical_potential_less_that_with_no_outer_waters_kJ_per_mol": -21.5}, {"hydrogen_bonds_given_to_the_outer_waters": 0, "hydrogen_bonds_taken_from_them": 6, "ωB97M-V_charge_on_them_e": -0.46, "ωB97M-V_chemical_potential_less_that_with_no_outer_waters_kJ_per_mol": -17.7}, {"hydrogen_bonds_given_to_the_outer_waters": 0, "hydrogen_bonds_taken_from_them": 5, "ωB97M-V_charge_on_them_e": -0.42, "ωB97M-V_chemical_potential_less_that_with_no_outer_waters_kJ_per_mol": -10.9}]}, {"species": "[Rh(C₂H₄NO₂)(H₂O)₄]²⁺", "spin": "singlet", "spins_tried": ["singlet"], "coordination_number": 6, "shape": "octahedral", "opposite_each_other": ["H₂O and H₂O", "H₂O and amine N of C₂H₄NO₂", "H₂O and carboxyl O of C₂H₄NO₂"], "bonds_to_the_centre": [{"donor": "carboxyl O of C₂H₄NO₂", "B3LYP-D4_lengths_Å": [1.985], "ωB97M-V_bond_orders": [0.49]}, {"donor": "amine N of C₂H₄NO₂", "B3LYP-D4_lengths_Å": [2.021], "ωB97M-V_bond_orders": [0.53]}, {"donor": "H₂O", "B3LYP-D4_lengths_Å": [2.049, 2.053, 2.092, 2.104], "ωB97M-V_bond_orders": [0.35, 0.35, 0.29, 0.27]}], "ωB97M-V_charges_e": {"Rh": 1.35, "C₂H₄NO₂": -0.23, "H₂O, on average": 0.22}, "most_positive_proton": {"on": "O", "ωB97M-V_charge_e": 0.453, "B3LYP-D4_bond_length_Å": 0.975}, "ωB97M-V_levels_eV": {"highest filled": -10.645, "lowest empty": -0.243}, "ωB97M-V_dipole_D": 18.86, "ωB97M-V_SMD_solvation_energy_kJ_per_mol": -1034.3, "CCSD_T1_diagnostic": 0.0199, "B3LYP-D4_zero_point_energy_kJ_per_mol": 460.1, "symmetry_number": 1, "searched": {"relaxations by the learned potential": 176, "constitutions ranked by DFT": 18, "forms that DFT began to relax": 9}, "B3LYP-D4_harmonic_wavenumbers_cm⁻¹": "15i 54 71 96 105 144 148 164 173 186 194 206 210 247 327 397 419 425 453 460 508 548 601 609 630 642 664 742 760 790 807 810 843 922 962 1046 1170 1192 1309 1325 1368 1415 1582 1588 1595 1596 1600 1698 3094 3161 3453 3519 3686 3695 3706 3711 3758 3764 3777 3783", "B3LYP-D4_atoms_Å": "Rh 0.000 0.000 0.000; N 1.212 0.238 1.599; C 0.814 -0.717 2.666; C -0.607 -1.223 2.460; O -1.132 -1.011 1.280; O -1.206 -1.826 3.342; H 2.194 0.101 1.337; H 1.126 1.205 1.930; H 0.906 -0.252 3.656; H 1.479 -1.592 2.630; O -1.318 -0.354 -1.602; O 1.013 -1.728 -0.448; O 1.253 1.057 -1.301; O -0.967 1.726 0.534; H 0.442 -2.387 -0.885; H 0.990 0.992 -2.237; H -1.737 1.550 1.107; H -1.413 0.408 -2.200; H -2.221 -0.568 -1.305; H -1.311 2.222 -0.232; H 1.762 -1.582 -1.055; H 1.302 2.010 -1.106", "its_clusters_with_outer_waters": [{"hydrogen_bonds_given_to_the_outer_waters": 10, "hydrogen_bonds_taken_from_them": 3, "ωB97M-V_charge_on_them_e": 0.61, "B3LYP-D4_bonds_to_the_centre_Å": {"carboxyl O of C₂H₄NO₂": [1.984], "amine N of C₂H₄NO₂": [2.024], "H₂O": [2.052, 2.06, 2.094, 2.119]}, "ωB97M-V_chemical_potential_less_that_with_no_outer_waters_kJ_per_mol": -62.4}], "the_first_cluster's_B3LYP-D4_atoms_Å": "Rh 0.000 0.000 0.000; N 1.295 0.346 1.516; C 0.978 -0.531 2.670; C -0.359 -1.230 2.498; O -0.984 -1.028 1.383; O -0.821 -1.975 3.371; H 2.260 0.163 1.190; H 1.255 1.345 1.776; H 0.959 0.047 3.605; H 1.750 -1.307 2.770; O -1.411 -0.517 -1.494; O 1.092 -1.681 -0.438; O 1.071 1.107 -1.418; O -1.084 1.663 0.550; H 0.492 -2.494 -0.461; H 1.386 0.509 -2.151; H -2.064 1.427 0.542; H -1.892 0.272 -1.862; H -2.134 -1.061 -1.069; H -0.976 2.365 -0.135; H 1.501 -1.592 -1.335; H 0.492 1.825 -1.792; O -2.938 1.588 -2.229; H -3.416 1.512 -1.369; H -3.601 1.490 -2.929; O -3.425 -1.750 -0.229; H -4.120 -2.172 -0.756; H -3.132 -2.424 0.430; O -0.500 -1.889 -3.749; H -0.930 -1.506 -4.529; H -0.903 -1.427 -2.980; O 1.646 3.263 1.854; H 2.227 3.152 1.067; H 0.863 3.726 1.520; O -3.617 0.984 0.343; H -3.670 0.004 0.279; H -4.285 1.274 1.011; O -5.458 1.796 2.198; H -5.049 2.196 2.982; H -6.068 2.476 1.869; O 3.205 2.509 -0.324; H 3.641 3.106 -0.951; H 2.476 2.075 -0.824; O 4.077 0.043 0.604; H 3.958 0.934 0.204; H 4.129 -0.563 -0.150; O -0.466 -3.793 -0.457; H -1.135 -3.755 0.268; H -0.985 -3.800 -1.276; O -0.703 3.031 -1.792; H -0.604 3.948 -2.087; H -1.561 2.696 -2.145; O 1.862 -0.927 -2.923; H 2.659 -1.055 -3.459; H 1.095 -1.302 -3.428; O -2.363 -3.573 1.571; H -1.944 -3.096 2.323; H -2.799 -4.352 1.949"}], "notes_on_the_results": {"doubts": ["[Rh(C₂H₄NO₂)(H₂O)₄]²⁺: In a cluster with outer waters: It has an imaginary wavenumber of 100i cm⁻¹, which was counted as real, so it may not be a minimum."]}, "run_times": ["a search by a learned potential (OrbMol-v2, with a cheap continuum), with single points by B3LYP-D4 in C-PCM water in PySCF, 3 runs (3 to 19 atoms): 18 to 146 s each on 8 vCPUs (AMD EPYC).", "relaxation of the likeliest forms by B3LYP-D4 in C-PCM water, in PySCF, 2 runs (19 to 25 atoms): 352 to 1,151 s each on 8 vCPUs (AMD EPYC, Intel Xeon).", "a search by a learned potential (OrbMol-v2, with a cheap continuum), with single points and forces by B3LYP-D4 in C-PCM water in PySCF, 2 runs (19 to 25 atoms): 122 to 665 s each on 8 vCPUs (AMD EPYC).", "relaxation of the likeliest forms by B3LYP-D4 in C-PCM water, in PySCF, 2 runs (3 to 9 atoms): 17 to 30 s each on 4 vCPUs (AMD EPYC).", "vibrations by B3LYP-D4 in C-PCM water, in PySCF, 2 runs (3 to 9 atoms): 5 to 64 s each on 4 vCPUs (AMD EPYC, Intel Xeon).", "def2-TZVPD single points in PySCF, in four functionals in SMD water, and in ωB97M-V also in C-PCM and a vacuum, 10 runs (3 to 22 atoms): 11 to 865 s each on 4 vCPUs (AMD EPYC).", "vibrations by B3LYP-D4 in C-PCM water, in PySCF, 2 runs (19 to 22 atoms): 204 to 519 s each on 16 vCPUs (AMD EPYC).", "a search of outer waters by a learned potential (OrbMol-v2, with a cheap continuum), 7 runs (45 to 58 atoms): 498 to 1,033 s each on 32 vCPUs (AMD EPYC, Intel Xeon).", "relaxation with outer waters by B3LYP-D4 in C-PCM water, in PySCF, 7 runs (45 to 58 atoms): 525 to 1,038 s each on 16 vCPUs (AMD EPYC).", "vibrations with outer waters by B3LYP-D4 in C-PCM water, in PySCF, 12 runs (45 to 58 atoms): 1,414 to 2,317 s each on 32 vCPUs (AMD EPYC, Intel Xeon).", "def2-TZVPD single points in PySCF, in three functionals in SMD water, 6 runs (45 to 55 atoms): 602 to 1,508 s each on 16 vCPUs (AMD EPYC).", "def2-TZVPD single points in PySCF, in three functionals in SMD water (58 atoms): 936 s on 32 vCPUs (AMD EPYC)."]}